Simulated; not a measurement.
{"material": "amorphous Ge₃₂Te₆₈", "family": "chalcogenide glasses", "design": {"Ge": 32, "As": 0, "Sb": 0, "Si": 0, "Ga": 0, "chalcogens": {"Te": 100}}, "nominal_atomic_percent": {"Ge": 32, "Te": 68.0}, "method": "A learned potential (a NEP fitted to r²SCAN-D3) cooled 16 melts of about 400 atoms from 1400 K at 0.5 K/ps in LAMMPS. The melts were cooled under 0.1 GPa, which was then released. The densities and neighbours are the potential's, at 300 K, over the 16 that stayed amorphous. The mean coordination counts an atom's neighbours, which lie within 1.18 times the sum of the covalent radii. The neighbours are counted in the same way. The rest are means over small cells, which the potential quenched faster. r²SCAN-D3 in the DFT code relaxed the atoms without spin, in a cell whose volume the potential had set, and HSE06 was run on the result. A gap lies between a cell's highest filled and lowest empty levels at Γ. The gap without tail states leaves about four orbitals per hundred atoms out of each band. The formation energy is from the elements' crystals, with no correction. The quench is many orders of magnitude faster than any real melt's, and the glass has no hydrogen or pores, so a deposited film may be denser or lighter. This composition may crystallise or unmix when it is really melted. In tests r²SCAN-D3 lowered the potential's resting cells by 20 to 75 meV/atom, so the potential's structures are approximate.", "check_against_measurements": {"summary": "This method's density was compared with 44 bulk chalcogenide glasses. It was 5% low on average and 12% low at worst, and a change between any two was off by 4.4% (root mean square). Between like glasses of one series it did no better than keeping the volume of an atom constant. The error follows the composition, for a reason that is unchecked. Ge–As–Se glasses with at most 25% Ge and at least 60% Se were 6 to 10% too light and GeS₂ 12%, while selenides with 33 to 40% Ge were within 2%, glasses with Ga within about 3%, and tellurides 0 to 5% too light. The number density is the same quantity over the known mean mass, so it has the same errors. No deposited film was compared, and nor was any gap, formation energy or coordination number.", "properties": {"density": {"bar": "met", "least_change_taken_as_resolved": "13%"}, "number density": {"bar": "met", "least_change_taken_as_resolved": "13%"}}}, "density_g_per_cm3": {"mean": 5.307, "standard_error": 0.012}, "atoms_per_nm3": {"mean": 29.054, "standard_error": 0.065}, "mean_coordination": {"mean": 2.759, "standard_error": 0.009}, "formation_energy_ev_per_atom": {"mean": 0.058, "standard_error": 0.003}, "r2scan_gap_ev": {"mean": 0.441, "standard_error": 0.056}, "r2scan_gap_without_tail_states_ev": {"mean": 0.905, "standard_error": 0.028}, "hse06_gap_ev": {"mean": 0.665, "standard_error": 0.088}, "hse06_gap_without_tail_states_ev": {"mean": 1.228, "standard_error": 0.036}, "each_glass_density_g_per_cm3": [5.344, 5.291, 5.307, 5.374, 5.329, 5.356, 5.358, 5.217, 5.353, 5.267, 5.273, 5.234, 5.322, 5.268, 5.28, 5.346], "neighbours": {"Ge": {"Ge": {"number": 0.267, "distance_angstrom": 2.55}, "Te": {"number": 3.56, "distance_angstrom": 2.693}}, "Te": {"Ge": {"number": 1.675, "distance_angstrom": 2.693}, "Te": {"number": 0.582, "distance_angstrom": 2.875}}}, "small_cells": {"asked": 6, "relaxed": 6, "with_hse06": 6, "whose_relaxation_ended_early": 0, "with_crystalline_order": 0}, "run_times": ["a learned potential's quench at 0.5 K/ps in LAMMPS, 4 melts to a run, 4 runs (400 atoms): 4,197 to 5,186 s each on 4 vCPUs (AMD EPYC, Intel Xeon).", "a learned potential's quench of 6 small cells in LAMMPS (81 atoms): 156 s on 4 vCPUs (Intel Xeon).", "r²SCAN-D3 relaxation, 6 runs (79 to 81 atoms): 152 to 741 s each on 16 vCPUs (AMD EPYC, Intel Xeon).", "r²SCAN-D3 single point, 6 runs (79 to 81 atoms): 11 to 29 s each on 16 vCPUs (AMD EPYC, Intel Xeon).", "HSE06 single point, 6 runs (79 to 81 atoms): 29 to 151 s each on 16 vCPUs (AMD EPYC, Intel Xeon)."]}